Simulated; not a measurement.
{"series": "Cr adatoms on faces of Cu", "what_changes": "the face", "about": "These values are gathered from the members' own records, and the series may have further members that aren't given here. A pair of members is compared in the methods that have both. The methods disagree on it if two put it in opposite orders, each by more than any stated margin, and it's otherwise too close to tell if one is within that margin. Signs are counted likewise. A percentage is null where the mean size is within the margin. Agreement between methods doesn't show that they're right.", "quantities": [{"quantity": "barrier for hopping, in the easiest direction, in eV", "methods_and_checks": ["Plane-wave PAW in the DFT code. Sites and paths were searched on a learned potential that was corrected to each member's first method, and were converged in every semilocal one, while any hybrid's values are single points. A barrier for hopping is the highest saddle on the lowest route that was found from the adatom's lowest site to a copy of it, less that site's energy. On flat faces, mostly of metals, r²SCAN+rVV10's barriers have a median error of 26% against 87 measurements, which misses our mark of 20%."], "members": [{"member": "Cu(100)", "r²SCAN+rVV10": 0.37, "PBEsol": 0.441, "RPBE": 0.369}, {"member": "Cu(110)", "r²SCAN+rVV10": 0.166, "PBEsol": 0.184, "RPBE": 0.162}, {"member": "Cu(111)", "r²SCAN+rVV10": 0.026, "PBEsol": 0.027, "RPBE": 0.023}], "agreement": {"margin": 0.02, "all methods": {"on_each_member's_sign": {"agree": 3, "disagree": 0}, "on_each_pair's_order": {"agree": 3, "disagree": 0}}, "PBEsol against r²SCAN+rVV10": {"on_each_member's_sign": {"agree": 3, "disagree": 0}, "on_each_pair's_order": {"agree": 3, "disagree": 0}, "mean_difference": 0.03, "mean_absolute_difference_as_percent_of_the_mean_size": 16.0, "mean_absolute_difference_in_changes_between_members_as_percent_of_their_mean_size": 20.3}, "RPBE against r²SCAN+rVV10": {"on_each_member's_sign": {"agree": 3, "disagree": 0}, "on_each_pair's_order": {"agree": 3, "disagree": 0}, "mean_difference": -0.00267, "mean_absolute_difference_as_percent_of_the_mean_size": 1.4, "mean_absolute_difference_in_changes_between_members_as_percent_of_their_mean_size": 0.9}}}, {"quantity": "adsorption energy, in eV", "methods_and_checks": ["Plane-wave PAW in the DFT code. Sites and paths were searched on a learned potential that was corrected to each member's first method, and were converged in every semilocal one, while any hybrid's values are single points. An adsorption energy is from the clean slab and the free atom, and is negative where the atom binds. Against 26 measured adsorption energies of metal atoms, nearly all on metals, r²SCAN+rVV10's median error is 26% (0.53 eV; always guessing the measured median gives 15%), and it binds too strongly in 21. That misses our mark of 10%."], "members": [{"member": "Cu(100)", "r²SCAN+rVV10": -2.451, "PBEsol": -2.674, "RPBE": -1.964}, {"member": "Cu(110)", "r²SCAN+rVV10": -2.763, "PBEsol": -3.029, "RPBE": -2.268}, {"member": "Cu(111)", "r²SCAN+rVV10": -2.407, "PBEsol": -2.555, "RPBE": -1.916}], "agreement": {"margin": 0.02, "all methods": {"on_each_member's_sign": {"agree": 3, "disagree": 0}, "on_each_pair's_order": {"agree": 3, "disagree": 0}}, "PBEsol against r²SCAN+rVV10": {"on_each_member's_sign": {"agree": 3, "disagree": 0}, "on_each_pair's_order": {"agree": 3, "disagree": 0}, "mean_difference": -0.212, "mean_absolute_difference_as_percent_of_the_mean_size": 8.4, "mean_absolute_difference_in_changes_between_members_as_percent_of_their_mean_size": 33.1}, "RPBE against r²SCAN+rVV10": {"on_each_member's_sign": {"agree": 3, "disagree": 0}, "on_each_pair's_order": {"agree": 3, "disagree": 0}, "mean_difference": 0.491, "mean_absolute_difference_as_percent_of_the_mean_size": 19.3, "mean_absolute_difference_in_changes_between_members_as_percent_of_their_mean_size": 2.2}}}]}